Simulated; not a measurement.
{"step": "Ir(EtCp)(cod)* → Ir(cyclo[C(CHCH3)CHCHCHCH])(cod)* + H*", "covered_by": "NH*, 9 in the cell, or 5.6 a nm²", "abbreviations": {"EtCp": "ethylcyclopentadienyl, C7H9", "cod": "1,5-cyclooctadiene, C8H12"}, "face": "Ir(111)", "about": "Part of a network of reactions for the thermal atomic layer deposition of Ir on itself. The slab was cut from the crystal at rev-vdW-DF2's lattice (a = 3.859 Å), and is 11.1 Å thick, with its lowest 67% of atoms held. In rev-vdW-DF2's tests of this slab with Cl, CO and an adatom, a finer k-mesh than the energies' moved an energy of adsorption by up to 0.02 eV (1.0%), a wider cell (where the site was the same) by 0.05 eV (2.3%), and more held layers by 0.06 eV (2.9%), where the percentages are of those energies' mean size.", "method": "Plane-wave PAW DFT in our DFT code. rev-vdW-DF2 made the structures and vibrations, from starts that learned potentials proposed, and r²SCAN+rVV10, optB88-vdW and RPBE are single points on those structures. optB88-vdW is close kin to rev-vdW-DF2, so their agreement shows little. RPBE has no dispersion, so it binds large fragments too weakly, to the slab and to each other. A star marks what is adsorbed. Energies are electronic, with no zero-point energy unless they say so. PET-MAD ran with D3 dispersion. The slab is Ir150, with its lowest 100 atoms held, in a cell of 1.61 nm² by 32.5 Å, with a dipole correction. Its k-mesh is 2×2 shifted for structures and 3×3 shifted for energies, which are extrapolated from a Gaussian smearing of 0.2 eV. Each energy had a search for lower electronic states. rev-vdW-DF2's also tested for a magnet, and the other methods have spin only where it found one. In a bond or a structure the slab's atoms are marked (s) and the layer's (l), and z is from the slab's highest atom under the layer alone. Atoms count as bonded within 1.22 times the sum of their covalent radii plus 0.1 Å, and hollows of different stacking aren't told apart. Wavenumbers are with the slab held still, so by the reduced mass the stretch of a bond to one of its atoms is too low, by up to about half where that atom is much the lighter. The layer is held still too, so the stretch of a heavy atom's bond to one of its light atoms can be several times too low. The layer's copies are spectators, and whatever the equation names is added to them. Every structure has that same count, which stay whole on the slab but are arranged anew, and its energy is taken against the layer alone, as its own search arranged it, which needn't be the lowest way. What is added can squeeze the spectators into the rest of a small cell, which can cost more than on a wide face at this coverage. Only a metal atom that is added, bare or in a complex, may bond to spectators, and not if one of its ligands is their like. Any other bond to one counts as another species, and so as another step. Whether such a layer would form, or last at a process's temperature, isn't tested here. Each reactant and product is at its lowest found, in a cell of its own with the whole layer. But Ir(EtCp)(cod)* was sought by landing the free molecule, so a lower form may lie behind a barrier. A path may pass through such a form, and the values still count from the given one.", "the_layer_alone_in_rev-vdW-DF2": {"copies_by_their_bonds": {"N to 3 Ir": 9}}, "search": "The learned potential PET-MAD began 18 scans and 40 guesses with the bonds half made, tried tops in 112 further arrangements of the spectators, and refined the lowest. DFT tried 3 of its lowest paths, and a lower one may exist. Moves between sites, of the spectators too, are taken to be faster than the step.", "known_errors": ["Against 15 barriers of small molecules on Ru, Rh, Ir and NiAl, derived from measurements (three are those of functionals that match molecular beams, one of them RPBE), the mean absolute error was 0.41 eV (46% of the mean size) in rev-vdW-DF2, 0.50 (55%) in r²SCAN+rVV10, 0.35 (39%) in optB88-vdW and 0.16 (18%) in RPBE. On average rev-vdW-DF2 put the 7 from the gas 0.56 eV (77%) too low, the 5 splittings on the surface 0.29 eV (31%) too low and the 3 recombinations 0.28 eV (22%) too high. In rev-vdW-DF2, 29 differences between them of over 0.2 eV (0.87 on average) were 58% off, and 86% had the right sign. So rev-vdW-DF2 missed our pass mark (0.2 eV and 25%, with differences under 50% off and 85% right in sign). RPBE met it. Trends between faces are barely tested. No measured case had a halogen, a precursor or a large ligand, or was on Mo or a silicide.", "In all 26 whole reactions that were checked against tabulated enthalpies (of metal halides, carbonyls and RuO₄), all four methods put the way from the gaseous precursor to the film too far uphill, by a mean 1.6 to 1.9 eV a molecule (47% to 57% of the mean size). Their spread doesn't show this error, and how it's shared among the steps is unknown.", "That check is of clean faces. Among spectators only two values were checked, water's binding among O on Ru and CO's barrier to burning among O on Rh (with 0.44 of a layer, against the measured 0.5), and the mean absolute error was 0.18 eV (20% of the mean size) in rev-vdW-DF2, 0.33 (37%) in r²SCAN+rVV10, 0.18 (21%) in optB88-vdW and 0.27 (30%) in RPBE. These are too few for a pass.", "A lower arrangement may exist. A fragment that is no step's reactant has seldom had such a start.", "Of 161 random states and tops on covered faces, a search twice as long from another seed found one lower by over 0.1 eV for 29 (18%), by 1.12 eV at most, and only a higher one for 25. It found one for 1 of the 2 that had none.", "In 14 random cases with no spin in the narrower cells, VASP's r²SCAN+rVV10 gave the saddles' heights over their two ends within 0.008 eV of this program's on average (1.0% of their mean size), and 0.04 eV at worst."], "outcome": "The top is a saddle that was converged on DFT's forces, with a negative curvature along its mode. DFT relaxations from its two sides gave the structures before and after it. Those could stop at 0.05 eV/Å, so either may be a shelf and no true minimum.", "top_above_the_reactants_eV": {"covered": {"rev-vdW-DF2": 1.52, "r²SCAN+rVV10": 1.42, "optB88-vdW": 1.52, "RPBE": 1.57, "range": "0.15 eV, 10% of their mean size (0.10 eV without RPBE)"}, "clean": {"rev-vdW-DF2": 0.54, "r²SCAN+rVV10": 0.43, "optB88-vdW": 0.67, "RPBE": 1.11}}, "top_above_the_free_molecule_eV": {"covered": {"rev-vdW-DF2": 0.39, "r²SCAN+rVV10": 0.01, "optB88-vdW": 0.15, "RPBE": 2.03, "range": "2.02 eV, 313% of their mean size (0.38 eV without RPBE)", "signs": "too near zero to tell"}, "clean": {"rev-vdW-DF2": -0.8, "r²SCAN+rVV10": -1.22, "optB88-vdW": -0.79, "RPBE": 1.36}}, "rise_of_the_top_from_the_clean_face_eV": {"rev-vdW-DF2": 1.19, "r²SCAN+rVV10": 1.23, "optB88-vdW": 0.94, "RPBE": 0.67, "range": "0.56 eV, 56% of their mean size (0.29 eV without RPBE)", "signs": "agree"}, "rates": {"about": "By transition-state theory, at kT/h over the highest in free energy of the top and the two sides, with no tunnelling, diffusion or count of equivalent paths. Where two fragments meet, a constant is per site, and is to be multiplied by both coverages. The adsorbate's atoms vibrate harmonically on a rigid slab, with imaginary modes and those under 50 cm⁻¹ raised to that, which understates the entropy of what is loosely bound. They leave out the layer's own vibrations and the entropy of its arrangements. The products apart have no energy here, so no rise to them is counted.", "°C": [200, 300, 400], "forward": {"rev-vdW-DF2_zero_point_change_to_the_top_eV": -0.2, "rev-vdW-DF2_prefactor_over_the_top_at_300_°C_per_s": "6.3e+12", "log10_rate_constant_per_s": {"rev-vdW-DF2": [-1.3, 1.2, 3.0], "r²SCAN+rVV10": [-0.3, 2.1, 3.8], "optB88-vdW": [-1.4, 1.2, 3.0], "RPBE": [-1.9, 0.7, 2.6], "range": [1.6, 1.4, 1.2], "range_without_RPBE": [1.1, 0.9, 0.8]}}, "from_the_gas": {"about": "Of an ideal gas that is trapped at every collision, and then either leaves or takes this step, on 15 sites a nm². It assumes a free way to where the path begins, which may be a ready hole in the layer, so the real chance may be orders of magnitude lower.", "collisions_per_site_and_s_at_10_Pa": [4100.0, 3700.0, 3400.0], "log10_chance_per_collision_if_the_way_in_is_free": {"rev-vdW-DF2": [-8.5, -7.8, -7.4], "r²SCAN+rVV10": [-4.4, -4.4, -4.5], "optB88-vdW": [-6.0, -5.8, -5.6], "RPBE": [-25.9, -22.2, -19.6], "range": [21.5, 17.8, 15.1], "range_without_RPBE": [4.1, 3.4, 2.9]}}}, "in_rev-vdW-DF2": {"apart": {"Ir(EtCp)(cod)*": "it lies clear of the slab"}, "along_the_path": {"before": {"eV_against_the_top_on_the_structures_mesh": -1.56, "parting_C6–H8_Å": 1.11, "bonded": "no bond to the slab"}, "top": {"eV_against_the_top_on_the_structures_mesh": 0.0, "parting_C6–H8_Å": 2.17, "bonded": "H to 1 Ir"}, "after": {"eV_against_the_top_on_the_structures_mesh": -0.31, "parting_C6–H8_Å": 3.91, "bonded": "H to 1 Ir"}}, "at_the_top": {"bonds_to_the_slab_Å": {"H8–Ir(s)": [1.63]}, "own_bonds_Å": {"C2–C6": 1.49, "Ir1–C9": 2.39, "C6–C9": 1.41, "Ir1–C10": 2.32, "C9–C10": 1.45, "Ir1–C12": 2.23, "C10–C12": 1.43, "Ir1–C14": 2.26, "C12–C14": 1.44, "Ir1–C16": 2.28, "C9–C16": 1.46, "C14–C16": 1.42, "Ir1–C18": 2.14, "Ir1–C20": 2.11, "C18–C20": 1.44, "C20–C22": 1.52, "C22–C25": 1.54, "Ir1–C28": 2.11, "C25–C28": 1.53, "Ir1–C30": 2.13, "C28–C30": 1.45, "C30–C32": 1.52, "C18–C35": 1.53, "C32–C35": 1.54}, "bader_charge_e": -0.06, "bader_charges_e": {"Ir1": 0.5, "C2": 0.02, "C6": -0.03, "C9": -0.07, "C10": -0.12, "C12": -0.12, "C14": -0.09, "C16": -0.11, "C18": -0.11, "C20": -0.09, "C22": 0.06, "C25": 0.05, "C28": -0.09, "C30": -0.09, "C32": 0.04, "C35": 0.03}, "work_function_eV": {"the_layer_alone": 3.6, "with_it": 3.47}, "moment_of_the_cell_μB": 0.8, "wavenumbers_cm-1": "72i 21 25 35 54 57 68 80 108 132 145 175 190 217 235 257 266 280 290 315 323 380 396 414 449 477 487 498 528 567 592 599 633 685 697 752 775 780 803 806 811 823 832 840 868 874 882 884 905 956 959 973 985 989 993 998 1017 1034 1040 1059 1075 1084 1142 1149 1162 1180 1182 1218 1222 1240 1268 1279 1282 1305 1307 1332 1333 1339 1349 1364 1387 1395 1407 1418 1420 1430 1439 1445 1463 1469 1810 2855 2860 2887 2905 2930 2941 2946 2949 2956 2966 2976 2977 2987 2996 3006 3083 3123 3134 3137 3147", "to_the_nearest_spectators_Å": ["H7–N(l) 2.38", "H36–N(l) 2.58", "H3–H(l) 2.70"], "structure_Å": "Ir1 0.00 0.00 4.77; C2 2.38 3.46 3.80; H3 2.37 4.14 2.93; H4 1.48 3.65 4.41; H5 3.26 3.73 4.42; C6 2.45 2.05 3.32; H7 2.97 1.87 2.39; H8 1.44 2.25 1.42; C9 2.10 0.93 4.11; C10 2.00 -0.45 3.69; H11 2.10 -0.80 2.66; C12 1.84 -1.26 4.86; H13 1.79 -2.35 4.88; C14 1.85 -0.40 6.01; H15 1.77 -0.72 7.05; C16 1.92 0.94 5.56; H17 1.95 1.82 6.19; C18 -1.59 1.01 3.76; H19 -1.22 1.55 2.88; C20 -1.33 1.62 5.04; H21 -0.79 2.58 5.01; C22 -2.22 1.45 6.26; H23 -1.68 1.87 7.12; H24 -3.15 2.04 6.15; C25 -2.53 -0.03 6.53; H26 -2.66 -0.18 7.62; H27 -3.48 -0.32 6.07; C28 -1.41 -0.94 6.03; H29 -0.90 -1.51 6.81; C30 -1.46 -1.55 4.72; H31 -1.01 -2.55 4.63; C32 -2.64 -1.32 3.79; H33 -2.46 -1.85 2.84; H34 -3.55 -1.78 4.22; C35 -2.85 0.18 3.51; H36 -3.13 0.31 2.45; H37 -3.69 0.59 4.11; Ir(s) 1.79 2.27 -0.18; N(l) 4.56 0.66 1.09; N(l) -4.96 1.54 1.12; H(l) 4.63 5.37 2.10"}}, "notes": ["Ir(EtCp)(cod)* is bound differently on the clean face (C to 1 Ir), so the two faces' values are of unlike states.", "The top's structure and vibrations were found without spin. Its single point has spin, which lowers it by 0.04 eV in rev-vdW-DF2.", "In RPBE the reactant lies above the free molecule at this structure, so barriers and rates from that state mean little there."], "run_times": ["a search for a fragment's layers with the learned potential PET-MAD (200 atoms): 5,851 s on 16 vCPUs (AMD EPYC).", "anneals by molecular dynamics, and relaxations with a learned potential, and not DFT (168 atoms): 184 s on one shared H100.", "relaxations with a learned potential, and not DFT (168 atoms): 2 s on one shared H100.", "rev-vdW-DF2 relaxation of a slab in our DFT code, 5 runs (168 atoms): 158 to 295 s each on 16 vCPUs (AMD EPYC).", "a run of our DFT code that needed more memory, 3 runs (168 atoms): 299 to 401 s each on 16 vCPUs (AMD EPYC).", "rev-vdW-DF2 single point on a slab in our DFT code, with a search for lower electronic states, 5 runs (168 to 205 atoms): 1,034 to 5,444 s each on 32 vCPUs (AMD EPYC, Intel Xeon).", "a search for a fragment's poses with the learned potential PET-MAD (187 atoms): 888 s on 16 vCPUs (AMD EPYC).", "a search for a step's saddles with the learned potential PET-MAD, 2 runs (187 to 205 atoms): 1,340 to 3,375 s each on 16 vCPUs (AMD EPYC, Intel Xeon).", "a search for a fragment's poses among spectators with the learned potential PET-MAD (205 atoms): 1,094 s on 16 vCPUs (Intel Xeon).", "rev-vdW-DF2 search for a saddle and its ends in our DFT code, with the learned potential PET-MAD choosing the steps, 2 runs (205 atoms): 4,119 to 5,949 s each on 16 vCPUs (AMD EPYC).", "r²SCAN+rVV10 single point on a slab in our DFT code, with a search for lower electronic states, 2 runs (168 atoms): 865 to 1,249 s each on 16 vCPUs (AMD EPYC, Intel Xeon).", "optB88-vdW single point on a slab in our DFT code, with a search for lower electronic states, 2 runs (168 atoms): 313 to 747 s each on 16 vCPUs (AMD EPYC, Intel Xeon).", "RPBE single point on a slab in our DFT code, with a search for lower electronic states, 2 runs (168 atoms): 285 to 378 s each on 16 vCPUs (AMD EPYC, Intel Xeon).", "rev-vdW-DF2 single point on a slab in our DFT code, with a search for lower electronic states, 2 runs (168 atoms): 105 to 298 s each on 16 vCPUs (AMD EPYC).", "r²SCAN+rVV10 single point on a slab in our DFT code, with a search for lower electronic states, 2 runs (205 atoms): 955 to 1,115 s each on 32 vCPUs (AMD EPYC, Intel Xeon).", "optB88-vdW single point on a slab in our DFT code, with a search for lower electronic states, 2 runs (205 atoms): 852 to 1,285 s each on 32 vCPUs (AMD EPYC, Intel Xeon).", "RPBE single point on a slab in our DFT code, with a search for lower electronic states, 2 runs (205 atoms): 1,044 to 1,748 s each on 32 vCPUs (Intel Xeon).", "rev-vdW-DF2 force constants of an adsorbate by finite differences in our DFT code, 14 runs (205 atoms): 1,679 to 4,243 s each on 16 vCPUs (AMD EPYC, Intel Xeon)."]}